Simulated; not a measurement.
{"formula": "Tl2PbPu3O12", "space_group": "P-1", "property": "electric field gradients and quadrupole couplings", "method": {"name": "r²SCAN+U (U = 1 eV on Pu)", "program": "dft", "known_error": "In our tests on 74 crystals, none a known magnet or with a U, 83 quadrupole couplings lay typically 10% from the measured ones, but small ones can be far off, and in four salts with nearly degenerate d orbitals Fe's Mössbauer splittings were mostly 1.6 to 3 times too large."}, "notes": ["The gradients are for atoms at rest. Vzz is the tensor's principal value of largest size. A coupling is the size of eQVzz/h, for the isotope's tabulated quadrupole moment Q (Stone, IAEA, INDC(NDS)-0833, 2021). A site's number counts its element's sites in the structure's order.", "Spin–orbit coupling is left out, which can move the gradients at and beside Tl, Pb and Pu. In our tests it moved some heavy elements' by next to nothing, and Bi's in Bi₂Se₃ by over half.", "We haven't compared a gradient at Tl and Pb with measurement, so the known error doesn't cover it.", "The gradients are those of the magnetic state, whose order, uneven filling of the orbitals or slight distortion can give a site a gradient or an asymmetry that the structure's symmetry forbids. Where it makes a site's atoms differ, the largest is given. An NQR line leaves out the hyperfine field of that order, which would split it.", "The remaining notes are on the crystal's structure and ground state.", "With spin–orbit coupling a gap in r²SCAN+U is usually too narrow, so it needn't be nearer the real one than the gap without.", "r²SCAN+U can choose the wrong magnetic order, or give one to a crystal that really has none.", "With a U, an order of the f orbitals can distort a crystal far more than it really does."], "caution": "Some of these results are doubtful; see the notes after them.", "structure": {"cell": {"a": 7.097, "b": 7.105, "c": 7.251, "alpha": 67.91, "beta": 68.11, "gamma": 69.01}, "sites": [["Tl", "2i", 0.4075, 0.4007, 0.3735], ["Pb", "1a", 0, 0, 0], ["Pu", "1b", 0, 0, 0.5], ["Pu", "1c", 0, 0.5, 0], ["Pu", "1d", 0.5, 0, 0], ["O", "2i", 0.1126, 0.7345, 0.761], ["O", "2i", 0.1354, 0.5342, 0.1495], ["O", "2i", 0.1499, 0.1329, 0.5362], ["O", "2i", 0.2605, 0.889, 0.2501], ["O", "2i", 0.2621, 0.2558, 0.8922], ["O", "2i", 0.4592, 0.858, 0.8609]], "relaxed_in": "r²SCAN+U (U = 1 eV on Pu)", "starting_structure": "a calculated one from the Alexandria database"}, "values": {"sites": {"Tl": {"Vzz_1e21_V_per_m2": -8.6, "asymmetry": 0.56}, "Pb": {"Vzz_1e21_V_per_m2": -16.5, "asymmetry": 0.26}, "Pu1": {"Vzz_1e21_V_per_m2": null}, "Pu2": {"Vzz_1e21_V_per_m2": null}, "Pu3": {"Vzz_1e21_V_per_m2": null}, "O1": {"Vzz_1e21_V_per_m2": 4.65, "asymmetry": 0.9, "Vzz_axis": "towards a neighbouring Pu", "isotope": "17O", "quadrupole_coupling_size_MHz": 2.88, "highest_NQR_line_MHz": 0.773}, "O2": {"Vzz_1e21_V_per_m2": 5.84, "asymmetry": 0.26, "Vzz_axis": "towards a neighbouring Pu", "isotope": "17O", "quadrupole_coupling_size_MHz": 3.62, "highest_NQR_line_MHz": 1.07}, "O3": {"Vzz_1e21_V_per_m2": 4.61, "asymmetry": 0.16, "Vzz_axis": "towards a neighbouring Pu", "isotope": "17O", "quadrupole_coupling_size_MHz": 2.86, "highest_NQR_line_MHz": 0.852}, "O4": {"Vzz_1e21_V_per_m2": -3.77, "asymmetry": 0.97, "Vzz_axis": "at 80° to its shortest bond (to Pu)", "isotope": "17O", "quadrupole_coupling_size_MHz": 2.34, "highest_NQR_line_MHz": 0.621}, "O5": {"Vzz_1e21_V_per_m2": 4.26, "asymmetry": 0.63, "Vzz_axis": "at 17° to its shortest bond (to Pu)", "isotope": "17O", "quadrupole_coupling_size_MHz": 2.64, "highest_NQR_line_MHz": 0.743}, "O6": {"Vzz_1e21_V_per_m2": 5.85, "asymmetry": 0.18, "Vzz_axis": "towards a neighbouring Pu", "isotope": "17O", "quadrupole_coupling_size_MHz": 3.62, "highest_NQR_line_MHz": 1.08}}}, "ground_state": {"method": "r²SCAN+U", "program": "dft", "energy_above_hull_meV_per_atom": 215, "magnetic_order": "ferrimagnetic", "kind_of_order_is_decided_in_this_method": false}, "notes_on_the_results": {"notes": ["In 10²¹ V/m², Vzz comes out as +120 (asymmetry 0.36) at Pu1, +109 (asymmetry 0.26) at Pu2 and +111 (asymmetry 0.23) at Pu3. That isn't given as a value, since the f shell may be partly filled, and this calculation can't be relied on for which of its orbitals are filled.", "By Löwdin's projections, O1's p orbital along the axis of Vzz holds 1.47 electrons, and the two across it 1.62 each on average; O2's p orbital along the axis of Vzz holds 1.41 electrons, and the two across it 1.56 each on average; O6's p orbital along the axis of Vzz holds 1.41 electrons, and the two across it 1.56 each on average. These counts move charge from anions to cations, so they compare only between sites with like neighbours, and to about 0.03 electron. In our tests an imbalance of under 0.2 electron followed the gradient poorly.", "Where the asymmetry is near 1, Vzz's sign and axis say little.", "The remaining notes are on the crystal's structure and ground state.", "The crystal's relaxation began in space group R-3m with 18 atoms in the primitive cell, and didn't keep that symmetry.", "The ground state's moments on plutonium are the spins alone, without the orbital moments that spin–orbit coupling brings. The real moments on plutonium, and their order, may be quite different, or they may vanish.", "The magnetic order is undecided, since the lowest states are too close to rank with confidence.", "The gap depends on the order: in r²SCAN+U and on the same k-points, another state, with opposed spins and no net moment, has a gap that is 0.06 eV wider.", "The electrons with a U may settle in several states, and this is the lowest that a search found in this cell."]}, "run_times": {"this_property": ["r²SCAN+U single point with electric field gradients (18 atoms, 144 k-points, spin-polarised): 78 s on 16 vCPUs (Intel Xeon).", "r²SCAN+U single point (18 atoms, 144 k-points, spin-polarised): 1.9 min on 16 vCPUs (Intel Xeon).", "Together these used 51 vCPU-minutes."]}}